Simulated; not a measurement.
{"material": "amorphous HfAl₂O₅", "defect": "In in place of Hf", "method": "These results are calculated by density functional theory, in the hybrid HSE06 unless a key names another functional. The film is modelled by 6 periodic cells, with no surface, which were chosen from 8 for a low energy and a wide gap. First the learned potential PET-MAD-S 1.6 quenched them from the melt at about 70 K/ps, with springs to keep hot anions from pairing. r²SCAN then aged each by keeping whichever of over 100 local disturbances lowered it, and r²SCAN+rVV10 relaxed it to zero stress. Plain r²SCAN then relaxed its atoms once more. Each site is a random Hf atom of a cell. The film only relaxes about the defect, and isn't melted or annealed with it, so an impurity that was there during growth may be bonded otherwise. Our plane-wave PAW DFT code relaxed each charge at fixed volume and spin, first in r²SCAN (500 eV) from distorted starts and from the neighbouring charges' structures, and then in HSE06 (450 eV) from the best of those, at the k-point (¼, ¼, ¼), with Γ too for the band edges. Spin–orbit coupling and zero-point motion are left out. Charged cells have Kumagai and Oba's correction, and vertical levels that of Gake et al., both in our own code, with the film's dielectric constants from perturbation theory in r²SCAN, at Γ in one to three of its cells. A carrier that is trapped away from the defect gets a point charge of its own, even in a neutral cell. Where such a neutral has one pair and no spin, the defect's point charge is shifted by the dipole of the ions' moves. With a distant carrier the correction is rough, and can be off by more than the error stated below.", "known_error": "In our tests, mostly on vacancies, H and main-group guests in oxides and nitrides, a site's thermodynamic level in HSE06 moved by 0.05 eV in VASP at the same structures (root mean square), by 0.2 in a cell four times as large, and by 0.2 with 60% more starts, which moved a mean of six sites by 0.1. Most hardly moved, and a few by 1 eV or more. Those starts moved HSE06's vertical levels by 0.4 eV, and formation energies in both HSE06 and r²SCAN by 0.2, apart from two sites in Si₃N₄. Where we compared them, HSE06's gaps of such cells lay from about 1.5 eV under measured ones (SiO₂ and AlN) to about 1 over (Nb₂O₅), so whether a level near an edge is in a real film's gap isn't settled.", "check_against_measurements": "In HSE06, eleven vertical levels in amorphous oxides were 0.9 eV from measured absorption, photoemission and detrapping energies (root mean square), which misses our bar of 0.6, though an absorption also has the attraction that these leave out. The error in a change was 1.2 eV, against 2.1 for predicting none. HSE06's thermodynamic levels in two silicate glasses failed against redox potentials in melts: under 80% of pairs were in order, and changes were worse than predicting none. A melt compensates each charge and these cells don't, and the errors follow the defect's charge, by about 1 eV for each unit.", "definitions": "A level is the Fermi level at which two relaxed charges are equal in energy, whatever barrier lies between them. A vertical level keeps the atoms of its first charge, and has no attraction between electron and hole. Each method's edges are its own highest filled and lowest empty levels of the same cell with nothing added. They can be tail states, and they and the film's own traps can lie on the miscoordinated atoms that a fast quench leaves. U is the level at which a charge gains an electron less that at which it loses one. It is given only at sites where every carrier is on or beside the defect, and the spin on the In changes in both steps with no bond between anions made or broken, so its mean needn't be the difference of the mean levels. A carrier counts as spread if under about half of it lies in a sphere of 15 atoms' volume. So small a cell can't hold a shallow, hydrogen-like state. A state with no unpaired electron is spin-restricted. Each method has its own state of each charge, which is the lowest that it found before any correction, except that one with a spread carrier has to be 0.7 eV lower to count, and one with a carrier trapped elsewhere 0.5 eV. Charges that weren't tried can be lower, as the film itself can trap further carriers. A bond is any contact within 0.45 Å of the covalent radii's sum that no third atom bridges at over 80°. But two cations, or two anions, that have two N or O neighbours in common count as bonded only if they share a filled orbital near the gap. Formation energies have the Fermi level at the method's own valence edge, and exchange atoms with tetragonal In and hcp Hf. They leave out what the glass itself gained, where undoing the defect shows a gain. If the In held all the change, its formal valence would be the charge plus 4.", "charges_tried": ["0", "−1", "−2", "−3"], "sites": 6, "levels": [{"charges": "0/−1", "above_valence_edge_in_hse06_ev": {"mean": 1.15, "standard_deviation": 0.34, "sites": 6}, "below_conduction_edge_in_hse06_ev": {"mean": 4.58, "standard_deviation": 0.33, "sites": 6}, "above_valence_edge_by_site_in_hse06_ev": [1.34, 1.64, 0.77, 1.25, 0.77, 1.13], "above_valence_edge_where_all_carriers_are_on_or_beside_the_defect_in_hse06_ev": {"mean": 1.11, "standard_deviation": 0.42, "sites": 4}, "above_valence_edge_in_r2scan_ev": {"mean": 0.47, "standard_deviation": 0.29, "sites": 6}, "notes_on_hse06": ["At 4 of the 6 sites the spin changes on the atoms beside the In, and hardly on the In itself.", "At 2 of the 6 sites a carrier lies mainly on the film's atoms beyond the defect's first neighbours at charge 0, in a trap that the film has anyway or that the defect made."]}, {"charges": "−1/−2", "above_valence_edge_in_hse06_ev": {"mean": 5.27, "standard_deviation": 0.45, "sites": 6}, "below_conduction_edge_in_hse06_ev": {"mean": 0.46, "standard_deviation": 0.42, "sites": 6}, "above_valence_edge_by_site_in_hse06_ev": [5.36, 4.99, 5.65, 5.26, 5.8, 4.57], "above_valence_edge_in_r2scan_ev": {"mean": 4.42, "standard_deviation": 0.46, "sites": 6}, "notes_on_hse06": ["At 1 of the 6 sites it lies above the conduction edge, so charge −2 is at best metastable."]}, {"charges": "−2/−3", "above_valence_edge_in_hse06_ev": {"mean": 4.12, "standard_deviation": 0.48, "sites": 6}, "below_conduction_edge_in_hse06_ev": {"mean": 1.61, "standard_deviation": 0.46, "sites": 6}, "above_valence_edge_by_site_in_hse06_ev": [4.63, 4.31, 3.25, 4.39, 4.15, 4.02], "above_valence_edge_in_r2scan_ev": {"mean": 3.28, "standard_deviation": 0.53, "sites": 6}}, {"charges": "−1/−3", "above_valence_edge_in_hse06_ev": {"mean": 4.7, "standard_deviation": 0.29, "sites": 6}, "below_conduction_edge_in_hse06_ev": {"mean": 1.03, "standard_deviation": 0.25, "sites": 6}, "above_valence_edge_by_site_in_hse06_ev": [5.0, 4.65, 4.45, 4.83, 4.97, 4.29], "above_valence_edge_in_r2scan_ev": {"mean": 3.85, "standard_deviation": 0.27, "sites": 6}}], "vertical_levels": [{"from_charge": "0", "to_charge": "−1", "above_valence_edge_in_hse06_ev": {"mean": 3.14, "standard_deviation": 0.46, "sites": 4}, "below_conduction_edge_in_hse06_ev": {"mean": 2.59, "standard_deviation": 0.37, "sites": 4}, "above_valence_edge_by_site_in_hse06_ev": [null, 3.79, 3.07, 2.95, 2.74, null], "notes_on_hse06": ["At 2 of the 6 sites there is no value, as a carrier lay away from the defect, the orbital nearest the gap wasn't the defect's, the changed state wasn't found on it, or a calculation failed. Any mean leaves such sites out."]}, {"from_charge": "−1", "to_charge": "0", "above_valence_edge_in_hse06_ev": {"mean": 0.01, "sites": 1}, "below_conduction_edge_in_hse06_ev": {"mean": 5.88, "sites": 1}, "above_valence_edge_by_site_in_hse06_ev": [null, 0.01, null, null, null, null], "notes_on_hse06": ["At 5 of the 6 sites there is no value, as a carrier lay away from the defect, the orbital nearest the gap wasn't the defect's, the changed state wasn't found on it, or a calculation failed. Any mean leaves such sites out."]}, {"from_charge": "−1", "to_charge": "−2", "above_valence_edge_in_hse06_ev": {"mean": 6.14, "sites": 1}, "below_conduction_edge_in_hse06_ev": {"mean": -0.63, "sites": 1}, "above_valence_edge_by_site_in_hse06_ev": [null, null, null, null, null, 6.14], "notes_on_hse06": ["At 5 of the 6 sites there is no value, as a carrier lay away from the defect, the orbital nearest the gap wasn't the defect's, the changed state wasn't found on it, or a calculation failed. Any mean leaves such sites out.", "At 1 of the 6 sites it lies within the conduction band."]}, {"from_charge": "−2", "to_charge": "−1", "above_valence_edge_in_hse06_ev": {"mean": 3.09, "standard_deviation": 0.86, "sites": 6}, "below_conduction_edge_in_hse06_ev": {"mean": 2.64, "standard_deviation": 0.88, "sites": 6}, "above_valence_edge_by_site_in_hse06_ev": [2.96, 3.36, 1.79, 3.65, 4.24, 2.54]}, {"from_charge": "−2", "to_charge": "−3", "above_valence_edge_in_hse06_ev": {"mean": 5.81, "standard_deviation": 0.64, "sites": 6}, "below_conduction_edge_in_hse06_ev": {"mean": -0.08, "standard_deviation": 0.63, "sites": 6}, "above_valence_edge_by_site_in_hse06_ev": [5.93, 6.09, 4.73, 6.18, 6.51, 5.43], "notes_on_hse06": ["At 3 of the 6 sites it lies within the conduction band."]}, {"from_charge": "−3", "to_charge": "−2", "above_valence_edge_in_hse06_ev": {"mean": 2.66, "standard_deviation": 0.46, "sites": 6}, "below_conduction_edge_in_hse06_ev": {"mean": 3.07, "standard_deviation": 0.44, "sites": 6}, "above_valence_edge_by_site_in_hse06_ev": [3.29, 2.58, 1.9, 2.85, 2.83, 2.52]}], "u_by_charge_in_hse06_ev": {"−2": {"mean": -1.15, "standard_deviation": 0.73, "sites": 6}}, "states_in_hse06": [{"charge": "0", "sites_by_where_its_carriers_lie": {"on or beside the defect": 4, "some trapped elsewhere in the film": 2}, "sites_where_it_is_the_lowest_of_the_charges_tried_somewhere_in_the_gap": 6, "sites_by_unpaired_electrons": {"1": 6}, "sites_by_element_with_most_spin": {"O": 6}, "the_guests_spin_and_bonds_are_of": "the 4 of these sites with no carrier elsewhere", "spin_on_the_added_In_where_the_state_has_unpaired_electrons": {"mean": 0.0, "standard_deviation": 0.0, "sites": 4}, "bonds_of_the_added_In": {"O": {"mean_number": 6.2, "mean_length_angstrom": 2.18}}, "formation_energy_in_r2scan_ev": {"mean": 7.43, "standard_deviation": 0.47, "sites": 6}}, {"charge": "−1", "sites_where_it_is_the_lowest_of_the_charges_tried_somewhere_in_the_gap": 6, "sites_by_unpaired_electrons": {"0": 6}, "bonds_of_the_added_In": {"O": {"mean_number": 5.7, "mean_length_angstrom": 2.16}}, "formation_energy_in_r2scan_ev": {"mean": 7.89, "standard_deviation": 0.44, "sites": 6}}, {"charge": "−2", "sites_by_where_its_carriers_lie": {"on or beside the defect": 6}, "sites_where_it_is_the_lowest_of_the_charges_tried_somewhere_in_the_gap": 0, "sites_by_unpaired_electrons": {"1": 6}, "sites_by_element_with_most_spin": {"In": 6}, "spin_on_the_added_In_where_the_state_has_unpaired_electrons": {"mean": 0.44, "standard_deviation": 0.05, "sites": 6}, "bonds_of_the_added_In": {"O": {"mean_number": 4.8, "mean_length_angstrom": 2.24}}, "formation_energy_in_r2scan_ev": {"mean": 12.32, "standard_deviation": 0.78, "sites": 6}}, {"charge": "−3", "sites_by_where_its_carriers_lie": {"on or beside the defect": 6}, "sites_where_it_is_the_lowest_of_the_charges_tried_somewhere_in_the_gap": 6, "sites_by_unpaired_electrons": {"0": 6}, "bonds_of_the_added_In": {"O": {"mean_number": 3.3, "mean_length_angstrom": 2.3}, "Hf": {"mean_number": 0.3, "mean_length_angstrom": 2.95}, "Al": {"mean_number": 0.3, "mean_length_angstrom": 2.96}}, "formation_energy_in_r2scan_ev": {"mean": 15.59, "standard_deviation": 0.87, "sites": 6}}], "film": {"cells": 6, "atoms_in_a_cell": {"Al": 28, "Hf": 14, "O": 70}, "atoms_of_all_its_cells_by_number_of_bonds_in_r2scan": {"Al": {"4": 67, "5": 84, "6": 17}, "Hf": {"5": 4, "6": 35, "7": 39, "8": 6}, "O": {"2": 12, "3": 315, "4": 93}}, "density_in_r2scan_rvv10_g_per_cm3": 5.79, "static_dielectric_constant_in_r2scan": 13.41, "electronic_dielectric_constant_in_r2scan": 3.41, "gap_in_hse06_ev": 5.73, "gap_in_r2scan_ev": 4.59, "cells_found_to_trap_one_hole_stably_with_nothing_added_in_hse06": "6 of 6", "level_of_that_hole_above_valence_edge_in_hse06_ev": {"mean": 0.83, "standard_deviation": 0.22, "sites": 6}, "cells_found_to_trap_one_electron_stably_with_nothing_added_in_hse06": "6 of 6", "level_of_that_electron_above_valence_edge_in_hse06_ev": {"mean": 5.22, "standard_deviation": 0.3, "sites": 6}}, "run_times": ["a batch of r²SCAN relaxations in our DFT code, 119 runs (112 atoms): 14 to 1,035 s each on 16 vCPUs (AMD EPYC).", "a batch of r²SCAN single points in our DFT code, 6 runs (112 atoms): 10 to 14 s each on 16 vCPUs (AMD EPYC).", "a batch of HSE06 relaxations in our DFT code, 42 runs (112 atoms): 65 to 3,306 s each on 16 vCPUs (AMD EPYC).", "a batch of HSE06 single points in our DFT code, 12 runs (112 atoms): 27 to 667 s each on 16 vCPUs (AMD EPYC, Intel Xeon).", "a further HSE06 relaxation in our DFT code, 2 runs (112 atoms): 124 to 353 s each on 16 vCPUs (Intel Xeon).", "a further HSE06 single point in our DFT code (112 atoms): 202 s on 16 vCPUs (Intel Xeon)."]}